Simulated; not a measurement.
{"material": "A free film of tetragonal (P4₂/nmc) ZrO2 with (110) faces, 6 layers of cations thick, at its crystal's own lattice, bare", "series": ["A free film of a compound in the phase tetragonal (P4₂/nmc) with (110) faces, 6 layers of cations thick, at its crystal's own lattice, bare. What changes is the compound.", "A free film of ZrO2, about 1.5 nm thick, at its crystal's own lattice, bare. What changes is the phase and its face.", "A free film of ZrO2 with faces that come from the fluorite cube's {100}, 6 layers of cations thick, at its crystal's own lattice, bare. What changes is the phase and its face.", "A free film of tetragonal (P4₂/nmc) ZrO2 with (110) faces, at its crystal's own lattice, bare. What changes is the thickness.", "A free film of tetragonal (P4₂/nmc) ZrO2 with (110) faces, 6 layers of cations thick, bare. What changes is the strain.", "A free film of tetragonal (P4₂/nmc) ZrO2 with (110) faces, 6 layers of cations thick, at its crystal's own lattice, with both faces ended alike. What changes is the ending.", "A free film of tetragonal (P4₂/nmc) ZrO2 with (110) faces, 6 layers of cations thick, at its crystal's own lattice, bare. What changes is the cell, in which a larger one allows more reconstructions."], "method": "Plane-wave PAW DFT in VASP 6.6.1, with static nuclei and a 600 eV cutoff, on a neutral periodic film of Zr12O24 with 14 Å of vacuum and a dipole correction. It was cut from the crystal's r²SCAN+rVV10 structure (indexed on a cell of 3.595, 3.595 and 5.204 Å at 90.0°, 90.0° and 90.0°), with a face of 5.084 × 5.204 Å at 90.0°. Energies are on a 2×2 k-mesh that is shifted off Γ. Levels are on a 2×2 one with Γ, which can miss a band's edge, and so are HSE06's energies, as differences from r²SCAN+rVV10's. One-shot HSE06 is HSE06's energy and levels on r²SCAN+rVV10's orbitals, without self-consistency. There is no vibrational energy, substrate or electrode. The learned potential PET-MAD, with an electrostatic term of ours, relaxed 150 arrangements of a face on 1 cut between the layers of cations, with the inside held, and then 24 whole films. It also relaxed 25 starts made from the forms that like films take at another thickness or strain, in a smaller cell or in a like compound. With steps from PET-MAD, r²SCAN+rVV10 relaxed 3 structures, and this is the lowest that keeps the phase. The others ended -1.37 and -1.78 eV from it. No larger cell was searched, and no other phase unless this film or a like one fell into it. Every atom was free, with no symmetry. The other functionals' values are single points on that structure and on its crystal's. By our own marks, a film keeps its phase if at most a twentieth of its middle layers' bonds break, as few are new, and as vectors they lie within 0.3 Å of the crystal's on average, and keep 40% of the differences between their lengths. A bond that moves by over 1.2 Å counts as broken.", "known_errors": ["r²SCAN+rVV10's bare surface energies, as means over Wulff shapes, against 17 measured on oxides, nearly all by calorimetry on powders: 28% off on average (our mark is 25%), and 7 are too large in size; the changes between them are 79% off (mark 50%), and 37 of 49 go the right way. This missed our marks. The measurements disagree too: monoclinic ZrO2 has 3.45 J/m² by its heat of solution (Radha et al., 2009), and 1.93 by that of adsorbing water (Drazin and Castro, 2015).", "r²SCAN+rVV10's shifts of the outer atoms, against 18 from diffraction on TiO2, Al2O3, MgO and ZnO: 64% off on average (our mark is 40%), and 12 are too large in size; 16 of 18 have the right sign. This missed our marks.", "The crystals' ionisation energies in HSE06, one-shot or self-consistent, against 9 from photoemission on oxides and GaN: 7% off on average (our mark is 10%), and 3 are too large in size; the changes between them are 71% off (mark 50%), and 24 of 27 go the right way. This missed our marks.", "A search with twice the effort, from another seed, found a lower form, by over 0.02 J/m², in 0 of 40 bare films that keep their phase. The largest gain was 0.00 J/m², or 0% of their mean surface energy.", "The records give the forms so found, but a film with no such start may have missed as much.", "In PBEsol, Quantum ESPRESSO's energies for each area differ from VASP's by 1.1% on average, in 82 of our bare films.", "On average over the 319 of our bare ZrO2 films that had both, one-shot HSE06 differs from self-consistent HSE06 by 0.2% in the energy for each area, +0.05 eV (+0.6%) in the ionisation energy and +0.12 eV (+2.4%) in the gap."], "doubts": ["Some of these results are doubtful; see the notes after them."], "thickness_at_the_crystal's_density_nm": 1.53, "r²SCAN+rVV10_phase": "Of the 48 bonds that its middle has as cut, it has broken 0, and it has made 0 new. As vectors they lie 0.15 Å from the crystal's, and have 95% of the differences between their lengths. The coordination there is 6.5. So it keeps its phase. It is only metastable, as another film that was found lies 1.78 eV a cell (149 meV per cation) lower in r²SCAN+rVV10, at the same lattice. Of the 48 bonds that that one's middle has as cut, it has broken 6, and it has made 0 new. As vectors they lie 0.73 Å from the crystal's, and have 0% of the differences between their lengths. The coordination there is 6.5. So it has left its phase, as it was cut. Of the compound's crystals that we calculated, each turned and strained to fit, the nearest to its middle is monoclinic (P2₁/c), with the atoms a root-mean-square 0.16 Å off, and the next is non-polar orthorhombic (Pbcn), at 0.30 Å. That is no close fit.", "energies": {"about": "The film's energy over that of its crystal, for the area of its two faces, so it's their mean.", "surface_energy_J_per_m2": {"r²SCAN+rVV10": 2.137, "r²SCAN": 1.874, "PBEsol": 1.825, "LDA": 2.152, "one-shot HSE06": 1.785, "HSE06": 1.784, "spread_as_percent_of_the_main_value": 17}, "the_compound's_usual_phase": "monoclinic (P2₁/c)", "the_film's_energy_over_that_phase's_crystal_meV_per_cation": {"r²SCAN+rVV10": 649.0, "r²SCAN": 595.5, "PBEsol": 580.8, "LDA": 647.0, "one-shot HSE06": 587.8, "HSE06": 586.4}, "its_own_crystal's_part_of_that_meV_per_cation": {"r²SCAN+rVV10": 60.9, "r²SCAN": 79.8, "PBEsol": 78.7, "LDA": 54.7, "one-shot HSE06": 96.6, "HSE06": 95.3}}, "r²SCAN+rVV10_stress": {"about": "The film's stress beyond its crystal's, as the mean of its two faces. It's positive where a face would shrink, and x is along the cell's first axis.", "surface_stress_N_per_m": {"xx": 3.92, "yy": 6.22, "xy": 0.03}}, "levels_eV": {"the_top's_vacuum_over_the_bottom's": {"r²SCAN+rVV10": -0.01, "r²SCAN": -0.01, "PBEsol": -0.01, "LDA": -0.01, "HSE06": -0.01}, "about_the_edges": "Against the vacuum beside each face. The film's own edges are its last filled and first empty levels, wherever in the film they lie. The crystal's edges are those of the bulk, placed by the mean potential at the middle layers' cations, so they leave out surface states and confinement.", "the_film's_own_edges": {"r²SCAN+rVV10": {"top": {"ionisation_energy": 7.41, "electron_affinity": 3.8}, "bottom": {"ionisation_energy": 7.43, "electron_affinity": 3.81}, "gap": 3.62}, "one-shot HSE06": {"top": {"ionisation_energy": 8.18, "electron_affinity": 3.35}, "bottom": {"ionisation_energy": 8.19, "electron_affinity": 3.36}, "gap": 4.83}, "HSE06": {"top": {"ionisation_energy": 8.13, "electron_affinity": 3.43}, "bottom": {"ionisation_energy": 8.15, "electron_affinity": 3.44}, "gap": 4.71}}, "the_crystal's_edges": {"r²SCAN+rVV10": {"top": {"ionisation_energy": 8.09, "electron_affinity": 3.51}, "bottom": {"ionisation_energy": 8.1, "electron_affinity": 3.52}, "gap": 4.58}, "one-shot HSE06": {"top": {"ionisation_energy": 8.81, "electron_affinity": 3.02}, "bottom": {"ionisation_energy": 8.82, "electron_affinity": 3.03}, "gap": 5.79}, "HSE06": {"top": {"ionisation_energy": 8.83, "electron_affinity": 3.13}, "bottom": {"ionisation_energy": 8.84, "electron_affinity": 3.15}, "gap": 5.7}}}, "r²SCAN+rVV10_structure": {"about": "Coordinations are Hoppe's effective ones, with their weighted bond lengths. An anion's charge is Bader's, with its hydrogens'. A face's anions are those down to 1.2 Å under its outer layer of cations.", "space_group_within_0.05_A": "P2_1", "its_cut_leaves_two_like_faces": true, "the_crystal": {"coordination": 6.7, "bond_A": 2.156, "bader_charge_e": 2.69, "anions": ["8 O on 4 cations at 2.23 Å, -1.34 e"]}, "layers_of_cations_from_the_top": {"coordination": [4.9, 6.3, 6.5, 6.5, 6.3, 4.9], "bond_A": [2.086, 2.153, 2.155, 2.155, 2.153, 2.086], "bader_charge_e": [2.61, 2.68, 2.68, 2.68, 2.68, 2.61]}, "spacings_between_them_A": [2.605, 2.571, 2.562, 2.571, 2.604], "their_changes_from_the_crystal's_percent": [2.5, 1.2, 0.8, 1.2, 2.5], "each_face's_anions_and_any_foreign_ones_inside": {"top": ["2 O on 2 cations at 2.05 Å, -1.27 e", "2 O on 4 cations at 2.26 Å, -1.35 e"], "bottom": ["2 O on 2 cations at 2.05 Å, -1.27 e", "2 O on 4 cations at 2.26 Å, -1.35 e"]}, "cell_A": [[5.084, 0.0, 0.0], [0.0, 5.204, 0.0], [0.0, 0.0, 28.8]], "fractional_positions": {"O": "0.2423 0.7635 0.7576; 0.7396 0.2544 0.7560; 0.7477 0.7372 0.6910; 0.2450 0.2696 0.6909; 0.2406 0.7692 0.6694; 0.7607 0.2283 0.6672; 0.7644 0.7927 0.5954; 0.2470 0.2143 0.5953; 0.2514 0.7053 0.5841; 0.7655 0.3053 0.5820; 0.2565 0.8140 0.5008; 0.2552 0.2976 0.5000; 0.7551 0.7037 0.4999; 0.7564 0.1873 0.4992; 0.2655 0.6960 0.4180; 0.7514 0.2958 0.4159; 0.7472 0.7869 0.4047; 0.2645 0.2086 0.4046; 0.2617 0.7738 0.3329; 0.7418 0.2330 0.3306; 0.7458 0.7324 0.3091; 0.2487 0.2648 0.3090; 0.2400 0.7474 0.2441; 0.7426 0.2383 0.2424", "Zr": "0.4864 0.5136 0.7259; 0.9900 0.0098 0.7226; 0.4985 0.9953 0.6345; 0.0018 0.4989 0.6330; 0.0038 0.0025 0.5462; 0.5023 0.5032 0.5427; 0.0024 0.4980 0.4573; 0.5039 0.9986 0.4538; 0.5019 0.5022 0.3670; 0.9986 0.0059 0.3655; 0.4903 0.9919 0.2775; 0.9866 0.4878 0.2742"}}, "notes_on_the_results": {"doubts": ["Any faces with which it leaves its phase are passed over, so its faces needn't be those that it has at other thicknesses.", "No barrier towards the lower film was calculated, so this one may only rest on a shoulder on the way there."]}, "run_times": ["a crystal's r²SCAN+rVV10 relaxation in VASP, with steps from PET-MAD, 10 runs (12 to 24 atoms): 274 to 1,537 s each on 16 vCPUs (AMD EPYC, Intel Xeon).", "a search of the faces with the learned potential PET-MAD, 2 runs (36 atoms): 191 to 454 s each on 16 vCPUs (Intel Xeon).", "a film's r²SCAN+rVV10 relaxation in VASP, with steps from PET-MAD, 3 runs (36 atoms): 524 to 1,263 s each on 16 vCPUs (AMD EPYC, Intel Xeon).", "relaxations with the learned potential PET-MAD, 4 runs (36 atoms): 49 to 82 s each on 8 vCPUs (AMD EPYC, Intel Xeon).", "a film's single points in VASP, in r²SCAN+rVV10, r²SCAN, PBEsol and the LDA, with Bader's charges by critic2 (36 atoms): 605 s on 16 vCPUs (AMD EPYC).", "a film's one-shot HSE06 single point in VASP, after one in r²SCAN+rVV10 (36 atoms): 319 s on 16 vCPUs (AMD EPYC).", "a film's HSE06 single point in VASP, after one in r²SCAN+rVV10 (36 atoms): 2,732 s on 32 vCPUs (AMD EPYC).", "a crystal's single points in VASP, in r²SCAN+rVV10, r²SCAN, PBEsol and the LDA, with Bader's charges by critic2 (12 atoms): 221 s on 8 vCPUs (AMD EPYC).", "a crystal's one-shot HSE06 single point in VASP, after one in r²SCAN+rVV10, 3 runs (12 atoms): 158 to 197 s each on 8 vCPUs (AMD EPYC).", "a crystal's HSE06 single point in VASP, after one in r²SCAN+rVV10 (12 atoms): 736 s on 16 vCPUs (AMD EPYC).", "a crystal's single points in VASP, in r²SCAN+rVV10, r²SCAN, PBEsol and the LDA, with Bader's charges by critic2, 2 runs (12 atoms): 155 to 179 s each on 16 vCPUs (AMD EPYC).", "a crystal's HSE06 single point in VASP, after one in r²SCAN+rVV10, 2 runs (12 atoms): 952 to 1,148 s each on 32 vCPUs (AMD EPYC).", "a crystal's r²SCAN+rVV10 relaxation in VASP, with steps from PET-MAD, 2 runs (12 atoms): 330 to 446 s each on 8 vCPUs (Intel Xeon)."]}